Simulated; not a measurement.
{"formula": "ZnRe2O8", "space_group": "P-3m1", "property": "Seebeck coefficient against doping and temperature", "of": {"carriers": "holes"}, "method": {"name": "Boltzmann equation at a constant relaxation time, on r²SCAN's bands with spin–orbit coupling and without rVV10", "program": "The DFT code and BoltzTraP2 26.3.1", "known_error": "In our only tests with gaps over 1 eV in r²SCAN, on three oxides and TiCoSb, whose gaps reach 2.2 eV, it fell short of all 14 measured coefficients, typically by a third."}, "notes": ["BoltzTraP2 interpolated the bands from 92 k-points that symmetry leaves distinct, and misses further points near the edges by about 1 meV.", "Each mass is that of one parabolic band with as many holes and the same conductivity or Seebeck coefficient.", "The values without an axis are for grains of all orientations side by side.", "While one sign of carrier conducts, the coefficient depends on how the relaxation time changes with energy, and not on its length. The second set of values has scattering in proportion to the density of states, which in doped crystals missed measurements by more, nearly always falling short, and sometimes had the wrong sign.", "Doping only moves the Fermi level in the static crystal's bands, which is crude at 10²¹ per cm³. Phonon drag and polarons are left out, and whether the crystal can be so doped or so heated isn't calculated.", "The remaining notes are on the crystal's structure and ground state.", "The gap in r²SCAN+rVV10 is typically 20 to 30% too narrow, by our tests."], "caution": "Some of these results are doubtful; see the notes after them.", "structure": {"cell": {"a": 5.714, "c": 6.002}, "sites": [["Zn", "1a", 0, 0, 0], ["Re", "2d", "1/3", "2/3", 0.2905], ["O", "2d", "1/3", "2/3", 0.5757], ["O", "6i", 0.1682, 0.8318, 0.1962]], "relaxed_in": "r²SCAN+rVV10", "starting_structure": "a calculated one from the Materials Project"}, "values": {"net_doping_per_cm3": [1e+18, 1e+19, 1e+20, 1e+21], "seebeck_coefficient_microvolt_per_K": {"300 K": [758, 560, 364, 181], "600 K": [833, 634, 436, 240], "900 K": [870, 671, 473, 275]}, "seebeck_coefficient_with_scattering_by_density_of_states_microvolt_per_K": {"300 K": [652, 455, 266, 118], "600 K": [769, 571, 374, 185], "900 K": [822, 623, 425, 230]}, "seebeck_coefficient_by_axis_microvolt_per_K": {"a": {"300 K": [762, 564, 368, 186], "600 K": [838, 640, 441, 245], "900 K": [874, 676, 477, 279]}, "c": {"300 K": [749, 551, 355, 168], "600 K": [817, 619, 420, 223], "900 K": [856, 657, 459, 261]}}, "conductivity_over_relaxation_time_1e18_per_ohm_m_s": {"300 K": [0.0078, 0.078, 0.78, 7.7], "600 K": [0.0061, 0.061, 0.61, 5.9], "900 K": [0.0046, 0.046, 0.45, 4.4]}, "conductivity_over_relaxation_time_by_axis_1e18_per_ohm_m_s": {"a": {"300 K": [0.0084, 0.084, 0.84, 8.4], "600 K": [0.0069, 0.069, 0.69, 6.6], "900 K": [0.0052, 0.052, 0.52, 5.0]}, "c": {"300 K": [0.0066, 0.066, 0.66, 6.3], "600 K": [0.0047, 0.047, 0.47, 4.4], "900 K": [0.0032, 0.032, 0.32, 3.0]}}, "fermi_level_below_the_valence_band_top_eV": {"300 K": [-0.15, -0.09, -0.03, 0.05], "600 K": [-0.37, -0.25, -0.13, -0.01], "900 K": [-0.62, -0.44, -0.26, -0.08]}, "conductivity_mass_in_electron_masses": {"300 K": [3.6, 3.6, 3.6, 3.7], "600 K": [4.6, 4.6, 4.6, 4.8], "900 K": [6.2, 6.2, 6.2, 6.5]}, "seebeck_mass_in_electron_masses": {"300 K": [7.8, 7.8, 7.9, 8.1], "600 K": [6.9, 6.9, 6.9, 6.7], "900 K": [6.1, 6.1, 6.1, 6.0]}, "highest_power_factor_over_relaxation_time_1e10_W_per_m_K2_s": {"300 K": 25, "600 K": 34, "900 K": 33}, "doping_at_that_power_factor_per_cm3": {"300 K": 1e+21, "600 K": 1e+21, "900 K": 1e+21}, "seebeck_coefficient_at_that_power_factor_microvolt_per_K": {"300 K": 181, "600 K": 240, "900 K": 275}, "gap_of_these_bands_eV": 4.41}, "ground_state": {"method": "r²SCAN+rVV10", "program": "dft", "energy_above_hull_meV_per_atom": 0, "magnetic_order": "none"}, "notes_on_the_results": {"notes": ["The bands have a gap of 4.41 eV, against a gap of 4.46 eV without spin–orbit coupling.", "Within 0.3 eV of their top, the valence bands have maxima at Γ (one valley), at Γ (one valley, 0.03 eV lower), at a point near k = (0.01, 0.43, 0.08) (6 valleys, 0.17 eV lower), at Γ (one valley, 0.19 eV lower) and further off at other points. Here k is in the reciprocal axes of the conventional cell. Valleys with a barrier of under 15 meV between them count as one.", "The highest power factor is sought among the dopings of 10¹⁷ to 10²¹ per cm³ that give the coefficient the carriers' own sign, and leave the Fermi level within 0.5 eV of the gap. At 300, 600 and 900 K it is still rising at one of those limits.", "The remaining notes are on the crystal's structure and ground state.", "The crystal's relaxation began in space group P-3 with 11 atoms in the primitive cell, and ended within 0.03 Å of the higher symmetry of space group P-3m1."]}, "run_times": {"this_property": ["r²SCAN single point, 2 runs (11 atoms): 5 s (4×4×4 k-mesh) and 6 s (288 k-points) on 4 vCPUs (AMD EPYC).", "r²SCAN single point with band energies, 3 runs (11 atoms, 4×4×4 k-mesh): from 7 s (bands at 15 k-points) to 10 s (bands at 41 k-points) on 4 vCPUs (AMD EPYC), summing to 26 s.", "r²SCAN+SOC single point with band energies, 2 runs (11 atoms, 4×4×4 k-mesh): 7 s (bands at 38 k-points) and 14 s (bands at 94 k-points) on 16 vCPUs (AMD EPYC).", "BoltzTraP2, band interpolation and Boltzmann transport (11 atoms, 15 bands, 92 irreducible k-points): 5 s on 4 vCPUs (Intel Xeon).", "BoltzTraP2, band interpolation and search for valleys (11 atoms, 15 bands, 92 irreducible k-points): 2 s on 4 vCPUs (Intel Xeon).", "Together these used 8.5 vCPU-minutes."]}}